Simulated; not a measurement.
{"formula": "Zn2Ni11O13", "space_group": "Immm", "property": "dielectric response", "method": {"name": "r²SCAN+U (U = 2.4 eV on Ni) finite displacements for the vibrations and the Born charges, by forces and Berry phases, and HSE06 perturbation theory for the electronic permittivity, at 0 K, in its magnetic order and averaged over that order's domains", "program": "dft", "known_error": "In our tests of this method on magnetic insulators in which HSE06 gave a value, most of them with a U, the electronic permittivity was typically 5% from the measured one (12 crystals, whose mean errors reached 10%), and the static one typically 7% (15, many measured at room temperature, whose mean errors reached 21%)."}, "notes": ["The indices and the reflectance, at normal incidence, hold well below the gap and above the vibrations, and the polarisability is by Clausius and Mossotti's relation. A single permittivity is a mean over directions, and the single index and the reflectance follow from the mean electronic permittivity. The principal indices are listed lowest first, and the birefringence is their spread.", "Tensors have x along a and y in the plane of a and b, and a Born tensor is that of the atom at its site's listed position, with a row for each direction of the field. An element's sites are numbered in the structure's order.", "The listed frequencies are harmonic, at Γ and transverse, with each degenerate set given once. Stability away from Γ wasn't calculated.", "The remaining notes are on the crystal's structure and ground state.", "In our tests on oxides of divalent Mn or Ni, the gap in r²SCAN with a U was mostly too narrow, by up to 1.8 eV.", "r²SCAN+U can choose the wrong magnetic order, or give one to a crystal that really has none."], "caution": "Some of these results are doubtful; see the notes after them.", "values": {"static_permittivity": 12.9, "electronic_permittivity": 4.98, "ionic_permittivity": 7.97, "refractive_index": 2.23, "principal_refractive_indices": [2.227, 2.23, 2.236], "birefringence": 0.009, "reflectance_below_the_gap": 0.145, "electronic_polarisability_Å3_per_formula_unit": 32.7, "static_permittivity_tensor": [[13.5, 0, 0], [0, 12.7, 0], [0, 0, 12.6]], "electronic_permittivity_tensor": [[4.97, 0, 0], [0, 5.0, 0], [0, 0, 4.96]], "born_charges_e": [{"site": "Zn", "mean": 2.47, "tensor": [[2.4, 0, 0], [0, 2.43, 0], [0, 0, 2.58]]}, {"site": "Ni1", "mean": 2.16, "tensor": [[2.22, 0, 0], [0, 2.18, 0], [0, 0, 2.09]]}, {"site": "Ni2", "mean": 2.16, "tensor": [[2.19, 0, 0], [0, 2.18, 0], [0, 0, 2.1]]}, {"site": "Ni3", "mean": 2.16, "tensor": [[2.19, 0, 0], [0, 2.18, 0], [0, 0, 2.11]]}, {"site": "Ni4", "mean": 2.16, "tensor": [[2.19, 0, 0], [0, 2.14, 0], [0, 0, 2.17]]}, {"site": "Ni5", "mean": 2.17, "tensor": [[2.19, 0, 0], [0, 2.14, 0], [0, 0, 2.18]]}, {"site": "Ni6", "mean": 2.18, "tensor": [[2.22, 0, 0], [0, 2.2, 0], [0, 0, 2.12]]}, {"site": "O1", "mean": -2.17, "tensor": [[-2.21, 0, 0], [0, -2.19, 0], [0, 0, -2.11]]}, {"site": "O2", "mean": -2.16, "tensor": [[-2.2, 0, 0], [0, -2.19, 0], [0, 0, -2.08]]}, {"site": "O3", "mean": -2.26, "tensor": [[-2.21, 0, 0], [0, -2.32, 0], [0, 0, -2.26]]}, {"site": "O4", "mean": -2.26, "tensor": [[-2.21, 0, 0], [0, -2.32, 0], [0, 0, -2.26]]}, {"site": "O5", "mean": -2.17, "tensor": [[-2.2, 0, 0], [0, -2.19, 0], [0, 0, -2.12]]}, {"site": "O6", "mean": -2.26, "tensor": [[-2.34, 0, 0], [0, -2.06, 0], [0, 0, -2.38]]}, {"site": "O7", "mean": -2.18, "tensor": [[-2.21, 0, 0], [0, -2.19, 0], [0, 0, -2.14]]}], "infrared_active_frequencies_cm-1": [64, 68, 118, 123, 129, 158, 172, 184, 185, 194, 206, 214, 226, 229, 235, 265, 275, 283, 328, 337, 358, 370, 370, 374, 378, 382, 386, 387, 405, 415, 429, 430, 458, 466, 474, 499, 523, 551, 571], "permittivity_that_each_adds": [0.0, 0.0, 0.0, 0.03, 0.17, 0.13, 0.06, 0.06, 0.01, 0.0, 0.0, 0.04, 0.01, 0.05, 0.08, 0.0, 0.03, 0.0, 0.39, 0.05, 0.05, 0.51, 1.76, 2.36, 1.51, 0.27, 0.35, 0.02, 0.02, 0.0, 0.0, 0.01, 0.0, 0.0, 0.0, 0.0, 0.0, 0.0, 0.0], "other_optical_frequencies_cm-1": [63, 73, 119, 124, 131, 159, 179, 181, 188, 194, 198, 207, 217, 240, 252, 259, 269, 280, 329, 334, 360, 365, 370, 386, 391, 401, 410, 425, 431, 454, 468, 476, 498, 527, 550, 567], "highest_polar_longitudinal_frequency_cm-1": 589}, "structure": {"cell": {"a": 2.967, "b": 4.193, "c": 38.604}, "sites": [["Zn", "4i", 0, 0, 0.1537], ["Ni", "2a", 0, 0, 0], ["Ni", "4i", 0, 0, 0.0764], ["Ni", "4i", 0, 0, 0.231], ["Ni", "4i", 0, 0, 0.3076], ["Ni", "4i", 0, 0, 0.3851], ["Ni", "4i", 0, 0, 0.4617], ["O", "2d", 0.5, 0, 0.5], ["O", "4j", 0.5, 0, 0.0382], ["O", "4j", 0.5, 0, 0.1144], ["O", "4j", 0.5, 0, 0.193], ["O", "4j", 0.5, 0, 0.2694], ["O", "4j", 0.5, 0, 0.3463], ["O", "4j", 0.5, 0, 0.4234]], "relaxed_in": "r²SCAN+U (U = 2.4 eV on Ni)", "starting_structure": "a calculated one from the Materials Project"}, "ground_state": {"method": "r²SCAN+U", "program": "dft", "energy_above_hull_meV_per_atom": 18, "magnetic_order": "antiferromagnetic"}, "notes_on_the_results": {"notes": ["Those differ slightly, which adds to the error of any difference between the runs, and can by itself fail a check.", "Perturbation theory here doesn't take r²SCAN with spin, so the electronic permittivity is HSE06's, on the same structure. The field's k-mesh was a little too coarse. So HSE06's response is corrected by half of the change that PBEsol+U shows from that mesh to a converged one, since HSE06's electronic permittivity changed by about that share in our tests. Uncorrected, the mean electronic permittivity is 4.94.", "Of the 7.97 that the ions add to the mean permittivity, 2.36 comes from the vibration at 374 cm⁻¹ (kinetic energy 78% O and 22% Ni), 1.76 from that at 370 cm⁻¹ (78% O and 21% Ni) and 1.51 from that at 378 cm⁻¹ (79% O and 21% Ni). The lowest vibration that adds 0.1 or more is at 129 cm⁻¹ (56% Zn and 36% Ni), and adds 0.17. The polar vibrations' mean frequency, weighted by what each adds and taken over inverse squares, is 323 cm⁻¹.", "The lowest optical vibration's kinetic energy is 55% Ni, 26% Zn and 19% O, and the highest one's 80% O and 19% Ni.", "The structure's symmetry forbids piezoelectricity.", "For comparison, the crystal was relaxed again and calculated wholly in PBEsol, with a U of 6.2 eV on Ni. Its volume there is 0.2% smaller. Its gap on the k-mesh is then 2.51 eV. That gives a mean electronic permittivity of 5.74 and a static one of 14.1, with the lowest vibration at 60 cm⁻¹. That relaxation, and any run in PBEsol with phonons or Berry phases, count in this record's times, but not in its values."]}, "run_times": {"this_property": ["r²SCAN+U finite-difference Γ-point phonons with their ground state (52 atoms, 20 k-points, spin-polarised): 40 min on 16 vCPUs (AMD EPYC).", "r²SCAN+U single point with Berry-phase polarisation, 41 runs (52 atoms, 5×5×5 k-mesh, spin-polarised): 1.8 to 5.0 min each on 16 vCPUs (AMD EPYC), summing to 2.8 h.", "HSE06 single point (52 atoms, 9 k-points, spin-polarised): 73 s on 16 vCPUs (AMD EPYC).", "HSE06 DFPT permittivity and Born charges with their ground state (52 atoms, 9 k-points, spin-polarised): 60 min on 32 vCPUs (AMD EPYC).", "PBEsol+U single point, 2 runs (52 atoms, spin-polarised): 80 s (20 k-points) and 3.2 min (120 k-points) on 4 vCPUs (Intel Xeon).", "PBEsol+U single point (52 atoms, 120 k-points, spin-polarised): 51 s on 16 vCPUs (AMD EPYC).", "PBEsol+U single point with band energies, 2 runs (52 atoms, 120 k-points, spin-polarised): 65 s (bands at 29 k-points) and 1.9 min (bands at 70 k-points) on 16 vCPUs (AMD EPYC).", "PBEsol+U DFPT permittivity and Born charges with their ground state (52 atoms, 9 k-points, spin-polarised): 9.2 min on 16 vCPUs (AMD EPYC).", "PBEsol+U DFPT permittivity and Born charges with their ground state (52 atoms, 60 k-points, further k-points of its own for the field's response, spin-polarised): 4.9 min on 16 vCPUs (AMD EPYC).", "PBEsol+U relaxation (52 atoms, 20 k-points, spin-polarised, 5 steps): 4 s on one H100 GPU.", "PBEsol+U single point with band energies (52 atoms, 120 k-points, bands at 70 k-points, spin-polarised): 6 s on one H100 GPU.", "PBEsol+U single point with band energies (52 atoms, 120 k-points, bands at 29 k-points, spin-polarised): 63 s on 16 vCPUs (AMD EPYC).", "PBEsol+U DFPT Γ-point phonons, permittivity and Born charges with their ground state (52 atoms, 60 k-points, further k-points of its own for the field's response, spin-polarised): 54 min on 16 vCPUs (AMD EPYC).", "Together these used 108 vCPU-hours and 10 s of an H100."]}}